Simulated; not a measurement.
{"formula": "TiSn9O20", "space_group": "C2/m", "property": "electronic permittivity and Born charges", "method": {"name": "HSE06 perturbation theory, with the ions held, on the structure from r²SCAN", "program": "dft", "known_error": "In our tests of HSE06 on 19 crystals without moments, the electronic permittivity was typically 2% from the measured one, and at worst 35% too low."}, "notes": ["Those differ slightly, which adds to the error of any difference between the runs, and can by itself fail a check.", "The indices and the reflectance, at normal incidence, hold well below the gap and above the vibrations, and the polarisability is by Clausius and Mossotti's relation. A single permittivity is a mean over directions, and the single index and the reflectance follow from the mean electronic permittivity. The principal indices are listed lowest first, and the birefringence is their spread.", "Tensors have x along a and y in the plane of a and b, and a Born tensor is that of the atom at its site's listed position, with a row for each direction of the field. An element's sites are numbered in the structure's order.", "The structure's stability wasn't tested in HSE06.", "The values leave out spin–orbit coupling.", "The remaining notes are on the crystal's structure and ground state.", "The gap in r²SCAN is typically 20 to 30% too narrow, by our tests."], "caution": "Some of these results are doubtful; see the notes after them.", "structure": {"cell": {"a": 14.379, "b": 6.705, "c": 7.425, "beta": 92.48}, "sites": [["Ti", "2a", 0, 0, 0], ["Sn", "2c", 0, 0, 0.5], ["Sn", "4i", 0.1976, 0, 0.1988], ["Sn", "4i", 0.1994, 0, 0.7015], ["Sn", "4i", 0.3992, 0, 0.4013], ["Sn", "4i", 0.4012, 0, 0.9022], ["O", "4g", 0, 0.2987, 0], ["O", "4i", 0.0565, 0, 0.2469], ["O", "4i", 0.1329, 0, 0.9428], ["O", "4i", 0.2599, 0, 0.4554], ["O", "4i", 0.338, 0, 0.1451], ["O", "4i", 0.4618, 0, 0.6567], ["O", "8j", 0.1009, 0.1946, 0.5952], ["O", "8j", 0.1999, 0.3056, 0.1976]], "relaxed_in": "r²SCAN", "starting_structure": "a calculated one from the Materials Project"}, "values": {"electronic_permittivity": 4.09, "refractive_index": 2.02, "principal_refractive_indices": [1.975, 1.995, 2.092], "birefringence": 0.117, "reflectance_below_the_gap": 0.114, "electronic_polarisability_Å3_per_formula_unit": 43.3, "electronic_permittivity_tensor": [[4.27, 0, 0.2], [0, 3.98, 0], [0.2, 0, 4.0]], "born_charges_e": [{"site": "Ti", "mean": 5.72, "tensor": [[5.99, 0, 0.69], [0, 6.06, 0], [0.63, 0, 5.11]]}, {"site": "Sn1", "mean": 4.43, "tensor": [[4.35, 0, 0.16], [0, 3.79, 0], [-0.22, 0, 5.15]]}, {"site": "Sn2", "mean": 4.34, "tensor": [[4.65, 0, 0.59], [0, 4.57, 0], [0.61, 0, 3.8]]}, {"site": "Sn3", "mean": 4.43, "tensor": [[4.8, 0, -0.23], [0, 3.81, 0], [-0.03, 0, 4.68]]}, {"site": "Sn4", "mean": 4.32, "tensor": [[4.39, 0, 0.33], [0, 4.61, 0], [0.34, 0, 3.96]]}, {"site": "Sn5", "mean": 4.4, "tensor": [[4.52, 0, -0.05], [0, 4.14, 0], [-0.07, 0, 4.53]]}, {"site": "O1", "mean": -2.47, "tensor": [[-1.95, 0, -0.33], [0, -3.98, 0], [-0.33, 0, -1.48]]}, {"site": "O2", "mean": -2.44, "tensor": [[-2.41, 0, -0.3], [0, -1.32, 0], [-0.23, 0, -3.58]]}, {"site": "O3", "mean": -2.43, "tensor": [[-3.44, 0, 0.46], [0, -1.32, 0], [0.41, 0, -2.53]]}, {"site": "O4", "mean": -2.18, "tensor": [[-2.43, 0, 0.2], [0, -1.37, 0], [0.16, 0, -2.73]]}, {"site": "O5", "mean": -2.18, "tensor": [[-2.47, 0, 0.21], [0, -1.42, 0], [0.23, 0, -2.66]]}, {"site": "O6", "mean": -2.17, "tensor": [[-2.37, 0, 0.21], [0, -1.42, 0], [0.22, 0, -2.72]]}, {"site": "O7", "mean": -2.16, "tensor": [[-2.05, -0.03, -0.36], [-0.01, -2.8, 0.01], [-0.35, 0, -1.63]]}, {"site": "O8", "mean": -2.19, "tensor": [[-2.18, -0.1, -0.4], [-0.04, -2.81, -0.02], [-0.41, -0.04, -1.57]]}]}, "ground_state": {"method": "r²SCAN", "program": "dft", "energy_above_hull_meV_per_atom": 11, "magnetic_order": "none"}, "notes_on_the_results": {"notes": ["The field's k-mesh was a little too coarse. So HSE06's response is corrected by two thirds of the change that r²SCAN shows from that mesh to a converged one, since HSE06's electronic permittivity changed by about that share in our tests. Uncorrected, the mean electronic permittivity is 4.07."]}, "run_times": {"this_property": ["HSE06 single point (30 atoms, 18 k-points): 33 s on 16 vCPUs (AMD EPYC).", "HSE06 DFPT permittivity and Born charges with their ground state (30 atoms, 18 k-points): 15 min on 32 vCPUs (AMD EPYC).", "r²SCAN DFPT permittivity and Born charges with their ground state (30 atoms, 18 k-points): 2.2 min on 16 vCPUs (AMD EPYC).", "r²SCAN DFPT permittivity and Born charges with their ground state (30 atoms, 48 k-points, further k-points of its own for the field's response): 94 s on 16 vCPUs (AMD EPYC).", "Together these used 9.4 vCPU-hours."]}}